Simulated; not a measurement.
{"formula": "PbBiInCl6", "space_group": "P-31c", "property": "relaxed structure and formation energy", "method": {"name": "r²SCAN+rVV10", "program": "dft"}, "notes": ["A learned potential took the relaxation's first steps, and DFT finished it. No distortion of lower symmetry was looked for, except any that an order of spins or orbitals brings, so the crystal may be unstable against one.", "The values with spin–orbit coupling rest on a further run, with no atom moved. All the others leave it out. In our tests on four compounds of Pb, formation energies lay 0.12 eV per atom below measured enthalpies on average without the coupling, and 0.03 below with it.", "The hull is built from a list of measured and predicted phases of these elements, in the same method. Most of those were relaxed by a learned potential and then loosely by DFT, which in a few left the potential's cell as it was.", "Without spin–orbit coupling, which lowers free atoms of Tl, Pb, Bi and Po, the cohesive energy is too high.", "Through its 6 Cl, Pb shares edges with 3 Bi, and corners with 6 In. Through its 6 Cl, Bi shares edges with 3 Pb, and corners with 6 In. Through its 6 Cl, In shares corners with 6 Pb and 6 Bi.", "The formation energy is relative to fcc Pb, rhombohedral Bi, fcc In and Cl₂ molecules.", "Our list of phases has no other structure of this formula, so none was compared.", "Without spin–orbit coupling, the gap in r²SCAN+rVV10 of a compound of Pb, Bi or Po can be far wider than the real one, as it is in PbTe and Bi₂Te₃.", "With spin–orbit coupling a gap in r²SCAN+rVV10 is usually too narrow, so it needn't be nearer the real one than the gap without."], "values": {"formation_energy_eV_per_atom": -1.21, "energy_above_hull_meV_per_atom": 110, "cohesive_energy_eV_per_atom": 3.01, "band_gap_eV": 2.42, "gap_is_direct": true, "least_direct_gap_eV": 2.42, "density_g_per_cm3": 4.17, "volume_Å3_per_atom": 32.89, "magnetic_order": "none", "formation_energy_with_spin_orbit_eV_per_atom": -1.124, "band_gap_with_spin_orbit_eV": 1.64, "least_direct_gap_with_spin_orbit_eV": 1.64, "dimensions_of_bonding": 3, "is_polar": false, "nearest_neighbours_Å": {"Bi–Cl": 2.72, "Pb–Cl": 2.9, "In–Cl": 3.12}, "neighbours": {"Pb": "6 Cl at 2.90 Å [PbCl₆ octahedron, angles 80 to 94°]", "Bi": "6 Cl at 2.72 Å [BiCl₆ octahedron, angles 86 to 94°]", "In": "6 Cl at 3.12 Å [InCl₆ octahedron, angles 85 to 95°]", "Cl": "1 Bi at 2.72 Å, 1 Pb at 2.90 Å and 1 In at 3.12 Å"}, "lowest_mixture_of_other_formulas": [{"formula": "InCl3", "space_group": "C2/m", "share_of_atoms": 0.444, "formation_energy_eV_per_atom": -1.461, "structure_is_by_analogy": true}, {"formula": "PbCl2", "space_group": "Pnma", "share_of_atoms": 0.333, "formation_energy_eV_per_atom": -1.464, "structure_is_from": "the Materials Project"}, {"formula": "BiCl3", "space_group": "Cmc2_1", "share_of_atoms": 0.148, "formation_energy_eV_per_atom": -1.23, "structure_is_from": "our own calculations"}, {"formula": "Bi", "share_of_atoms": 0.074}], "energy_above_that_mixture_meV_per_atom": 110}, "structure": {"cell": {"a": 7.306, "c": 12.805}, "sites": [["Pb", "2c", "1/3", "2/3", 0.25], ["Bi", "2d", "2/3", "1/3", 0.25], ["In", "2b", 0, 0, 0], ["Cl", "12i", 0.0181, 0.3731, 0.6275]], "relaxed_in": "r²SCAN+rVV10", "before_relaxation": {"source": "a calculated one from the Alexandria database", "space_group": "P-31c", "cell": {"a": 7.379, "c": 13.589}, "sites": [["Pb", "2c", "1/3", "2/3", 0.25], ["Bi", "2d", "2/3", "1/3", 0.25], ["In", "2b", 0, 0, 0], ["Cl", "12i", 0.0191, 0.3713, 0.6342]]}}, "notes_on_the_results": {"notes": ["No moments survive from a start with parallel spins.", "The band gap is direct, at Γ."], "on_the_method": {"known_error": "On compounds with a large volume per atom in our tests, it missed measured formation enthalpies by 0.06 eV per atom and volumes by 1.7% on average. Its competing phases and elements may have used any of our builds. Put on one zero, their energies agreed within 0.13 meV per atom in nine of ten, but about one magnetic run in fifty ended in another state."}}, "run_times": {"relaxation_and_ground_state": ["The learned potential PET-MAD, first guess at the structure, which DFT may not use (18 atoms): 14 s on 4 vCPUs (AMD EPYC).", "r²SCAN+rVV10 single point (18 atoms, 32 k-points, spin-polarised): 13 s on 16 vCPUs (Intel Xeon).", "r²SCAN+rVV10 single point (18 atoms, 12 k-points): 15 s on 4 vCPUs (Intel Xeon).", "r²SCAN+rVV10 relaxation, 3 runs (18 atoms): from 10 s (32 k-points, 2 steps) to 28 s (32 k-points, 7 steps) on 16 vCPUs (Intel Xeon), summing to 52 s.", "r²SCAN+rVV10 single point with band energies (18 atoms, 32 k-points, bands at 24 k-points): 14 s on 16 vCPUs (Intel Xeon).", "r²SCAN+rVV10 single point with band energies (18 atoms, 32 k-points, bands at 3 k-points): 26 s on 4 vCPUs (Intel Xeon).", "r²SCAN+rVV10+SOC single point with band energies, 2 runs (18 atoms, 12 k-points): 19 s (bands at 8 k-points) and 38 s (with a search for the band edges over many further k-points) on 16 vCPUs (Intel Xeon).", "Together these used 40 vCPU-minutes."]}}